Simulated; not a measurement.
{"formula": "GaAlF6", "space_group": "R-3", "property": "point defect", "of": {"defect": "Ga on Al's site"}, "method": {"name": "r²SCAN supercell at one k-point, searched from several starting structures in PBEsol, corrected for its size, and set against HSE06's band edges", "program": "VASP 6.6.1, with our DFT code for the band edges and the permittivity, and pydefect 0.10.1 for the correction"}, "notes": ["Charges from +2 to −2 were calculated, in a supercell of 64 atoms whose images lie 9.8 Å apart. There, at one mean-value k-point, away from Γ, VASP relaxed 16 defect structures with PBEsol, and then, with r²SCAN, the best at each charge that the defect held. A relaxation stops, often at its first step in the second functional, once it is predicted to gain under 4 meV more in the first or 8 meV in the second, and that gain is counted. One that runs out of steps may have up to 50 meV left. The size correction (after Kumagai and Oba) uses a static permittivity of 5.2 to 5.7 by axis.", "F₂ is taken as no richer than at 1000 K and 1 bar, and all else is at 0 K.", "The remaining notes are on the crystal's structure and ground state.", "The gap of a halide in r²SCAN is typically 25 to 35% too narrow, by our tests."], "caution": "Some of these results are doubtful; see the notes after them.", "values": {"host_band_gap_eV": 8.92, "stable_charges": [0], "transition_levels": [], "formation_energy_with_fermi_level_at_valence_band_top_eV": {"0": 0.18, "-2": 18.85}, "formation_energy_with_fermi_level_in_mid_gap_eV": 0.18, "growth_for_these_energies": {"favours_the_defect": "most", "chemical_potentials_from_elements_at_0_K_eV": {"Ga": 0.0, "Al": -3.87}, "in_equilibrium_with": ["solid AlF₃ from the Materials Project", "solid GaF₃ from the Materials Project"]}}, "structure": {"cell": {"a": 4.903, "c": 12.792}, "sites": [["Ga", "3a", 0, 0, 0], ["Al", "3b", 0, 0, 0.5], ["F", "18f", 0.0082, 0.3986, 0.2481]], "relaxed_in": "r²SCAN", "starting_structure": "a calculated one from the Alexandria database"}, "ground_state": {"method": "r²SCAN", "program": "our DFT code", "energy_above_hull_meV_per_atom": 4, "magnetic_order": "none"}, "notes_on_the_results": {"notes": ["Aligned by the mean electrostatic potential, HSE06's valence-band top lies 1.15 eV below r²SCAN's, and its conduction-band bottom 0.36 eV above r²SCAN's, whose gap is 7.41 eV with the supercell's settings. Unless it is said below, a deep level stays put while those edges move, so its depth changes by that edge's shift.", "At a charge of 0, it has 6 F at 1.89 Å, where Al had 6 F at 1.81 Å. At a charge of +1 the defect has the localised hole. 92% of its orbital is on one F. The F's 2 bonds to Ga, of 1.89 Å, lengthen by 0.32 Å. The F moves 0.25 Å relative to those neighbours.", "These energies put the crystal 4 meV per atom above its competing phases of other formulas, which is within the functional's error, so it is taken as level with them, which narrows the chemical potentials' range or fixes them.", "The following capture's numbers are only for information, and aren't settled, since the energy of one of its two charges isn't. At a charge of +1 the defect can capture an electron from the conduction-band bottom, which frees 7.17 eV. The atoms then move, by 3.9 amu^½ Å in mass-weighted distance, and give 2.36 eV to phonons, so the emission peaks at 4.81 eV. Of that relaxation, 0.63 eV is the correction for the cell's size, mostly for the ions' polarisation beyond it. The motion and its forces are only those within the cell. By the forces that set off that motion, the phonons' mean energy is 42 meV, and so the Huang–Rhys factor is 56. That makes the band 0.74 eV wide at half its height in the cold, and 0.91 eV at 300 K. The two states' parabolas cross 2.4 eV up, which is the classical barrier to capture without light. Any error in HSE06's gap passes into these energies.", "A hole traps itself beside it by 1.76 eV, and in the perfect crystal by 1.74 eV, so the defect hardly binds it, and the energy and levels at a charge of +1 aren't counted.", "These numbers aren't settled, and are only for information. With the Fermi level at the valence-band top, the formation energy came out at 0.65 eV at a charge of +2, −1.58 eV at +1 and 9.62 eV at −1. A localised carrier's energy is from an orbital of the distorted cell without it, and moves with its band edge from r²SCAN to HSE06. Counted from the valence-band top, the runs put the level (+1/0) at 1.76 eV.", "The size correction reaches 1.8 eV, so the energy at a charge of −2 is less sure. An electron that might trap itself beside it wasn't sought. Only the nearest neighbours are listed, so longer bonds may be left out. HSE06 often makes so wide a gap too narrow, by a few tenths of an eV or, in the widest, by over 2 eV, so levels may lie further from one edge or both than is given, and one just inside the true gap may be missed. The edges' error also passes into the formation energies of charged states, and of those with a shallow or localised carrier."], "on_the_method": {"known_error": "This sort of defect wasn't checked systematically, but donors' levels deeper than 0.1 eV were 0.4 eV from measured ones on average, and anion vacancies' 0.6 eV; formation energies were 0.5 eV off for Schottky and Frenkel pairs, nearly all in halides, and a like calculation of neutral oxygen vacancies was 0.8 eV off."}}, "run_times": {"this_property": ["Our DFT code, r²SCAN single point (8 atoms, 100 k-points): 5 s on 4 vCPUs (AMD EPYC).", "Our DFT code, HSE06 single point with band energies (8 atoms, 4×4×4 k-mesh, bands at 1 k-point): 15 s on 16 vCPUs (AMD EPYC).", "Our DFT code, r²SCAN single point with band energies (8 atoms, 6×6×6 k-mesh, bands at 4 k-points): 6 s on 4 vCPUs (AMD EPYC).", "Our DFT code, r²SCAN DFPT Γ-point phonons, permittivity and Born charges with their ground state (8 atoms, 100 k-points, further k-points of its own for the field's response): 11 s on 16 vCPUs (AMD EPYC).", "pydefect, finite-size charge corrections, 19 runs: 2 to 3 s each on 4 vCPUs (Intel Xeon), summing to 39 s.", "Its runs, timed or not, include those on the perfect crystal, and any on an element, but not those behind its hull of competing phases."]}}